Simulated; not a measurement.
{"formula": "Ag2HgSnTe2Se2", "space_group": "Fmm2", "property": "surface energy and work function", "of": {"face": "(1 1 1)", "terminations": ["half a plane of Te, with Hg at 0.70 Å beneath it as cut", "half a plane of Te, with Ag at 0.61 Å beneath it as cut"]}, "method": {"name": "r²SCAN+rVV10 on a slab", "program": "dft", "known_error": "In our r²SCAN tests, work functions were 0.2 eV too low on average and up to 0.7 (37 faces of 16 crystals), and five elements' mean surface energies within 21% of measurement; compounds' are untested."}, "notes": ["The surface stress is rough: in our test on one face of a metal, it went from 0.8 to 1.9 N/m with the mesh and the thickness.", "The cut leaves half of one plane on each side, and a face that ends in a whole plane can have very different values.", "The slab's two sides differ, so its energy and stress are their means, and any pair of numbers is in the order of the terminations.", "The slab is bare and stoichiometric. A learned potential (PET-OMat) chose its cut and starting positions, from which r²SCAN+rVV10 relaxed it, with its middle held. A reconstruction may have been missed, and no other thickness was tried.", "The values leave out spin–orbit coupling.", "The remaining notes are on the crystal's structure and ground state.", "r²SCAN+rVV10 puts Cu's and Ag's filled d levels too high, so such a compound's gap is typically 0.6 to 1.1 eV too narrow, and can close."], "caution": "Some of these results are doubtful; see the notes after them.", "structure": {"cell": {"a": 8.687, "b": 8.952, "c": 12.519}, "sites": [["Ag", "8b", 0.25, 0.25, 0], ["Hg", "4a", 0, 0, 0.2336], ["Sn", "4a", 0, 0, 0.7296], ["Te", "8c", 0, 0.2447, 0.8641], ["Se", "8d", 0.2409, 0, 0.6086]], "relaxed_in": "r²SCAN+rVV10", "starting_structure": "a calculated one from the Open Quantum Materials Database", "slab": {"atoms": 48, "thickness_A": 16.7, "surface_cell": {"a": 6.24, "b": 13.99, "gamma": 89.2}}}, "values": {"mean_surface_energy_J_per_m2": 0.46, "work_function_eV": [5.16, 5.46], "mean_tensile_surface_stress_averaged_over_directions_N_per_m": 0.3, "outer_atoms_move_out_from_slab_middle_A": [{"Te": 0.05}, {"Te": -0.13}]}, "ground_state": {"method": "r²SCAN+rVV10", "program": "dft", "energy_above_hull_meV_per_atom": 47, "magnetic_order": "none"}, "notes_on_the_results": {"notes": ["Relaxing moves Hg atoms by up to 1.4 Å, so the values are of a face that has rearranged, and may no longer end as it was cut.", "The cut breaks 2.3 Ag–Se (2.62 Å), 2.3 Ag–Te (2.76 Å), 2.3 Hg–Se (2.74 Å), 1.1 Hg–Te (2.81 Å) and 1.1 Sn–Te (2.76 Å) bonds per nm², for the two new faces together.", "Another cut of this face gives 0.36 J/m², as the mean of its two sides."]}, "run_times": {"this_property": ["The learned potential PET-OMat, first guess at the structure, which DFT may not use (8 atoms): 8 s on 4 vCPUs (AMD EPYC).", "The learned potential PET-OMat, screening and relaxations of candidate slabs, 3 runs (at most 112 atoms): from 54 s (1 face) to 4.7 min (13 faces) on 16 vCPUs (AMD EPYC), summing to 6.9 min.", "r²SCAN+rVV10 relaxation in a fixed cell, 5 runs (cell with vacuum): from 68 s (24 atoms, 25 k-points, 7 steps) to 4.8 min (48 atoms, 20 k-points, 8 steps) on 16 vCPUs (AMD EPYC), summing to 14 min.", "r²SCAN+rVV10 single point, 9 runs: from 30 s (8 atoms, 960 k-points) to 3.0 min (48 atoms, 40 k-points, cell with vacuum) on 16 vCPUs (AMD EPYC), summing to 15 min.", "r²SCAN+rVV10 single point with band energies, 2 runs (cell with vacuum): 89 s (24 atoms, 64 k-points, bands at 20 k-points) and 4.5 min (48 atoms, 40 k-points, bands at 17 k-points) on 16 vCPUs (AMD EPYC).", "Together these used 11 vCPU-hours.", "These runs were for 5 cuts of its faces together."]}}